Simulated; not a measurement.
{"formula": "Na2Y2PaS6", "space_group": "C2/m", "property": "Bader charges", "method": {"name": "r²SCAN+rVV10, with Bader's analysis of the density", "program": "our DFT code", "known_error": "In our tests on over 100 crystals, our DFT code's and VASP's mean charges of an element differed by 0.01 e in the median, and by about 0.3 e at most, in perchlorates, where our DFT code's match a calculation with all the electrons."}, "notes": ["A Bader charge is not an oxidation state: in a salt it's usually smaller, and in an alloy it also counts how the atoms share the space.", "Our own script averages the atoms' charges, and gives any maximum of the density on a bond between two like atoms of a non-metal or metalloid to those atoms.", "The values leave out spin–orbit coupling.", "The remaining notes are on the crystal's structure and ground state.", "Few compounds of Pa have been made, so a missing competing phase is likelier than usual.", "A partly filled 5f shell has several states in r²SCAN, and a calculation can end in one that is up to 0.1 eV per atom above the lowest, with another gap and another ranking of the magnetic orders.", "r²SCAN puts the filled 5f levels of protactinium too high and the empty ones too low, so the real gap may be much wider than r²SCAN's.", "With spin–orbit coupling a gap in r²SCAN+rVV10 is usually too narrow, so it needn't be nearer the real one than the gap without.", "r²SCAN+rVV10 can choose the wrong magnetic order, or give one to a crystal that really has none."], "caution": "The crystal's structure or ground state is in some doubt; see the notes after the results.", "values": {"mean_charges_e": {"Na": 0.87, "Y": 2.02, "Pa": 2.23, "S": -1.34}, "mean_basin_volumes_Å3": {"Na": 9.4, "Y": 14.4, "Pa": 19.9, "S": 33.7}}, "structure": {"cell": {"a": 6.922, "b": 11.965, "c": 6.951, "beta": 109.38}, "sites": [["Na", "4g", 0, 0.1685, 0], ["Y", "4h", 0, 0.3346, 0.5], ["Pa", "2c", 0, 0, 0.5], ["S", "4i", 0.2531, 0, 0.2729], ["S", "8j", 0.2393, 0.1679, 0.7263]], "relaxed_in": "r²SCAN+rVV10", "starting_structure": "a calculated one from the Alexandria database"}, "ground_state": {"method": "r²SCAN+rVV10", "program": "our DFT code", "energy_above_hull_meV_per_atom": 46, "magnetic_order": "ferromagnetic", "kind_of_order_is_decided_in_this_method": false}, "notes_on_the_results": {"notes": ["The remaining notes are on the crystal's structure and ground state.", "The ground state's moments on protactinium are the spins alone, without the orbital moments that spin–orbit coupling brings. The real moments on protactinium, and their order, may be quite different, or they may vanish.", "The magnetic order is undecided, since the lowest states are too close to rank with confidence.", "The gap depends on the order: in r²SCAN+rVV10 and on the same k-points, another state, with opposed spins and no net moment, has a gap that is 0.06 eV wider."]}, "run_times": {"this_property": ["Our DFT code, r²SCAN+rVV10 single point with Bader charges (11 atoms, 192 k-points, spin-polarised): 57 s on 16 vCPUs (Intel Xeon)."]}}